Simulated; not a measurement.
{"material": "amorphous SiO₂/largely crystalline HfO₂ with an oxide layer of 50% Sm and 50% Ti", "family": "dipole layers between amorphous silica and largely crystalline hafnia", "design": {"dopant": "Ti", "codopant": "Sm", "share": 50}, "added_cations_1e14_per_cm2": {"Sm": 3.63, "Ti": 3.63}, "method": "Learned potentials made this structure. NEP89 quenched the two films, and PET-MAD relaxed them, and then, with every mass set to 25 u, melted the middle of the stack at 5000 K, held it at 3200 K for 4.5 ps, cooled it to 1400 K in 9 ps and then to 100 K, and relaxed it. r²SCAN in our DFT code at 500 eV (PAW, Γ point, dipole correction) then relaxed it for up to 12 steps, towards 0.12 eV/Å. Atoms tagged 0 stayed where the potentials put them, and those tagged 2 moved as one body. The undoped stacks' and crystalline oxides' values were calculated beforehand in our DFT code, with the same PAW files. A threshold shift is the vacuum step of a blank, which is the same stack with a layer of HfO₂, less this stack's. The learned potential is poor for open 4f shells, so it melted Y in place of Sm, and only the DFT relaxation tells the two apart. There Sm is trivalent, with its 4f electrons held in the core, so their levels are left out of the gap.", "check_against_measurements": "This method missed its check: for six elements, differences between mean shifts were 0.32 V off, where 0.25 was allowed and predicting no change gives 0.44. That supports a large change's direction, and not its size. The other quantities are unchecked. No measured shift was compared for Sm. Measured with Ti alone, in other stacks: about +0.25 V for 1 nm of its oxide (Maeng et al., Applied Physics Letters 96, 082905, 2010).", "limits": "There is no silicon channel, gate metal or fixed charge, and the layer was put at the interface by hand. The potentials have no explicit long-range electrostatics. PET-MAD's energies favour large dipoles more than r²SCAN's do, so it probably exaggerates differences between layers. The slab's free faces can set its gap. The melt's height is fixed by an assumed volume for each oxide, which the added thickness mostly repeats.", "note": "This is one small glass. Its step scatters from glass to glass by 0.6 to 1.2 V, depending on the layer, so only the mean of many is a prediction. A state's shares are as our DFT code divides it among the atoms, and another division would give other shares.", "caution": "Some of these results are doubtful; see the notes after them.", "zero_of_the_shifts": "The blank only adds HfO₂ to HfO₂, which should shift nothing, yet its vacuum step lies 0.26 ± 0.05 V from that of the stack with no layer, for an unknown cause. So the zero of these shifts is unsure by about that much, and those from the blank were mostly more negative than the measured ones. This layer's mean shift is negative from the blank and positive from the stack with no layer, so the calculation doesn't show which way it moves a threshold.", "threshold_shift_of_all_cells_V": {"mean": -0.202, "standard_error": 0.065, "cells": 126, "mean_from_the_stack_with_no_layer": 0.062}, "left_out_of_the_mean_because": "the gap was under 0.2 eV", "r2SCAN": {"vacuum_step_hafnia_less_silica_eV": -3.595, "slab_gap_eV": 0.049, "highest_filled_state_shares": {"O": 0.93, "Si": 0.07, "Hf": 0.0, "Ti": 0.0, "Sm": 0.0}, "lowest_empty_state_shares": {"O": 0.2, "Si": 0.0, "Hf": 0.06, "Ti": 0.73, "Sm": 0.0}, "threshold_shift_V": 2.328, "largest_force_left_eV_per_angstrom": 0.096, "dopants": {"Sm": {"effective_coordination_number": 5.96, "oxygen_bond_angstrom": 2.371, "share_of_its_oxygens_on_Si": 0.55, "share_of_its_oxygens_on_Hf": 0.45}, "Ti": {"effective_coordination_number": 4.04, "oxygen_bond_angstrom": 1.849, "share_of_its_oxygens_on_Si": 0.47, "share_of_its_oxygens_on_Hf": 0.35}}, "Si_O_Si_bridges": 39, "oxygens_on_one_Si": 18, "O_O_bonds": 0}, "structure_from_the_learned_potentials": {"cell_angstrom": [10.5, 10.5, 29.0], "elements": "O O Si O O O O O O Si Si O Si Si Si O O O Si O O O Si O O O Si Si O O Si O O O Si O Si O O Si O O O O O Si O Si O Si Si O O Si Si Si O O O O O Si O O O O Si Si O O O O Hf O O Hf Hf O O Hf O O O Hf O O O O O O O O O Hf O O O Hf Hf O O Hf O Hf O O Hf O Hf O Hf O O O Hf O Hf Hf O O O O O Hf Hf O Hf Hf Hf Hf O O O O O O Hf O O O O Hf O O O O O Ti O O Sm O Ti O Sm O Sm Ti O O O O O O Ti Sm", "tags": "0111101110000010111110111110000101101110001000100110001101101110110101012112212111112221121122221122211112222121211112222211211211111122112222221111111111111111111111", "positions_angstrom": [[4.499, 5.243, 7.97], [1.984, 2.792, 9.726], [5.28, 8.294, 12.571], [3.733, 0.309, 14.289], [2.48, 10.33, 11.9], [5.368, 9.921, 7.8], [5.051, 8.551, 14.178], [6.608, 2.044, 12.33], [9.477, 8.246, 12.367], [0.792, 3.009, 8.621], [7.914, 2.068, 6.346], [8.447, 5.785, 8.48], [2.76, 0.124, 5.606], [0.438, 2.083, 5.836], [7.347, 6.98, 9.032], [2.792, 8.955, 5.192], [1.562, 6.929, 11.936], [8.075, 7.995, 10.151], [2.704, 7.186, 13.038], [6.803, 7.848, 12.395], [7.907, 10.189, 11.986], [0.823, 3.657, 5.451], [3.768, 10.384, 10.936], [6.39, 0.969, 9.768], [8.543, 1.486, 13.999], [6.426, 0.243, 14.195], [1.958, 0.348, 17.11], [3.788, 9.513, 7.993], [1.086, 4.467, 7.902], [6.609, 2.054, 5.341], [2.963, 7.455, 6.023], [6.935, 7.84, 7.783], [4.731, 3.863, 5.716], [0.948, 4.482, 11.323], [4.931, 5.109, 9.529], [4.02, 1.155, 5.187], [2.421, 3.777, 10.998], [3.566, 4.842, 10.439], [5.015, 9.679, 11.752], [8.201, 5.135, 7.022], [9.337, 1.757, 5.593], [6.716, 5.608, 6.454], [9.217, 5.466, 11.316], [8.079, 3.522, 7.05], [2.84, 0.066, 7.225], [6.01, 0.874, 8.216], [6.012, 6.304, 9.825], [5.057, 2.26, 5.874], [9.622, 5.495, 6.252], [9.912, 4.027, 10.96], [9.036, 3.07, 13.651], [3.342, 8.028, 7.5], [1.396, 0.926, 5.146], [5.08, 5.308, 6.441], [7.383, 0.823, 12.992], [5.077, 10.023, 14.82], [7.493, 1.018, 7.537], [9.004, 9.667, 16.179], [2.782, 3.15, 12.446], [1.676, 6.366, 6.04], [5.808, 3.77, 9.878], [2.385, 10.218, 13.497], [9.929, 3.244, 9.537], [4.261, 6.503, 5.643], [3.462, 9.608, 9.583], [2.183, 8.612, 13.75], [0.707, 5.04, 6.39], [8.052, 8.578, 11.64], [0.707, 1.94, 7.418], [4.079, 1.457, 10.768], [5.08, 1.998, 7.486], [7.868, 4.056, 14.162], [9.054, 4.649, 22.315], [2.037, 0.194, 20.288], [0.616, 10.399, 18.037], [3.803, 2.062, 23.421], [7.303, 2.063, 23.423], [2.896, 6.207, 14.286], [5.552, 6.011, 23.796], [2.068, 8.187, 17.801], [9.179, 9.95, 20.047], [4.004, 7.751, 16.813], [0.17, 7.684, 16.781], [5.218, 8.866, 18.167], [0.299, 8.785, 22.039], [9.055, 3.207, 23.845], [3.802, 8.785, 22.036], [5.468, 4.889, 20.222], [8.807, 3.429, 16.528], [3.806, 6.063, 21.837], [8.95, 2.095, 20.247], [3.516, 8.066, 19.329], [7.297, 8.784, 22.038], [9.047, 9.897, 22.322], [7.3, 6.065, 21.837], [9.048, 0.763, 23.795], [0.074, 4.851, 18.043], [9.116, 3.341, 18.549], [5.55, 9.901, 22.326], [7.307, 3.534, 22.029], [2.052, 3.204, 23.839], [0.222, 6.138, 19.632], [2.056, 4.997, 20.1], [2.08, 3.845, 18.009], [2.162, 4.365, 16.044], [0.303, 6.065, 21.836], [5.555, 4.651, 22.314], [5.551, 0.766, 23.802], [0.299, 7.308, 23.426], [8.783, 7.122, 18.998], [3.801, 7.309, 23.425], [0.651, 8.04, 19.284], [9.046, 8.453, 23.85], [5.849, 1.972, 19.49], [0.163, 0.93, 19.808], [9.277, 2.986, 12.045], [7.265, 5.929, 19.679], [0.301, 2.062, 23.419], [2.05, 6.009, 23.792], [3.805, 3.533, 22.027], [2.051, 0.762, 23.792], [0.298, 0.814, 21.836], [5.833, 7.105, 18.911], [7.435, 0.666, 19.682], [7.297, 7.309, 23.426], [3.304, 10.354, 18.026], [3.757, 5.873, 16.062], [2.05, 9.896, 22.32], [9.362, 8.85, 18.075], [3.857, 6.106, 19.597], [5.502, 5.208, 15.614], [9.09, 4.866, 20.182], [10.452, 3.486, 14.333], [8.159, 5.987, 16.137], [3.808, 0.814, 21.838], [2.05, 8.452, 23.848], [3.854, 0.91, 19.764], [10.402, 6.593, 14.099], [7.298, 0.815, 21.839], [0.303, 3.534, 22.025], [5.548, 8.456, 23.854], [2.054, 4.648, 22.314], [9.051, 6.011, 23.794], [5.553, 3.209, 23.84], [8.438, 1.388, 18.064], [5.483, 10.079, 16.376], [1.898, 9.553, 16.138], [10.328, 6.583, 12.303], [2.041, 1.858, 16.611], [6.026, 2.694, 16.781], [0.045, 8.834, 14.891], [1.122, 0.525, 14.045], [7.243, 4.537, 15.883], [4.092, 7.283, 12.199], [10.206, 5.286, 15.859], [2.238, 6.192, 17.963], [7.553, 0.849, 16.218], [5.691, 2.245, 10.776], [4.159, 4.787, 17.948], [0.619, 2.596, 18.817], [7.26, 9.546, 18.259], [7.192, 4.375, 18.376], [3.508, 2.627, 18.858], [5.424, 10.034, 20.024], [5.483, 3.373, 18.314], [1.948, 2.674, 14.397]]}, "structure_after_r2SCAN": {"cell_angstrom": [10.5, 10.5, 29.0], "elements": "O O Si O O O O O O Si Si O Si Si Si O O O Si O O O Si O O O Si Si O O Si O O O Si O Si O O Si O O O O O Si O Si O Si Si O O Si Si Si O O O O O Si O O O O Si Si O O O O Hf O O Hf Hf O O Hf O O O Hf O O O O O O O O O Hf O O O Hf Hf O O Hf O Hf O O Hf O Hf O Hf O O O Hf O Hf Hf O O O O O Hf Hf O Hf Hf Hf Hf O O O O O O Hf O O O O Hf O O O O O Ti O O Sm O Ti O Sm O Sm Ti O O O O O O Ti Sm", "tags": "0111101110000010111110111110000101101110001000100110001101101110110101012112212111112221121122221122211112222121211112222211211211111122112222221111111111111111111111", "positions_angstrom": [[4.499, 5.243, 7.97], [1.984, 2.782, 9.725], [5.322, 8.017, 12.593], [3.712, 0.029, 14.367], [2.514, 10.016, 11.973], [5.368, 9.921, 7.8], [5.075, 8.286, 14.2], [6.613, 1.88, 12.398], [9.506, 8.037, 12.489], [0.792, 3.009, 8.621], [7.914, 2.068, 6.346], [8.447, 5.785, 8.48], [2.76, 0.124, 5.606], [0.438, 2.083, 5.836], [7.319, 6.932, 9.059], [2.792, 8.955, 5.192], [1.603, 6.741, 11.937], [8.181, 7.773, 10.249], [2.75, 6.869, 13.051], [6.863, 7.614, 12.488], [7.879, 9.967, 12.011], [0.823, 3.657, 5.451], [3.797, 10.169, 11.001], [6.345, 0.952, 9.786], [8.543, 1.196, 13.978], [6.376, 0.024, 14.219], [1.899, -0.082, 17.144], [3.788, 9.513, 7.993], [1.086, 4.467, 7.902], [6.609, 2.054, 5.341], [2.963, 7.455, 6.023], [6.793, 7.863, 7.966], [4.731, 3.863, 5.716], [0.869, 4.42, 11.334], [4.892, 5.077, 9.534], [4.02, 1.155, 5.187], [2.393, 3.793, 10.967], [3.477, 4.894, 10.412], [5.036, 9.389, 11.761], [8.201, 5.135, 7.022], [9.337, 1.757, 5.593], [6.716, 5.608, 6.454], [9.104, 5.24, 11.384], [8.079, 3.522, 7.05], [2.84, 0.066, 7.225], [6.01, 0.874, 8.216], [6.04, 6.16, 9.921], [5.057, 2.26, 5.874], [9.622, 5.495, 6.252], [9.859, 3.86, 10.968], [9.093, 2.747, 13.639], [3.342, 8.028, 7.5], [1.396, 0.926, 5.146], [5.08, 5.308, 6.441], [7.324, 0.594, 12.995], [5.078, 9.736, 14.872], [7.493, 1.018, 7.537], [8.902, 9.232, 16.226], [2.786, 3.146, 12.396], [1.676, 6.366, 6.04], [5.617, 3.648, 9.92], [2.401, 9.862, 13.557], [9.915, 3.157, 9.524], [4.261, 6.503, 5.643], [3.455, 9.556, 9.586], [2.278, 8.268, 13.824], [0.707, 5.04, 6.39], [8.094, 8.356, 11.71], [0.707, 1.94, 7.418], [4.072, 1.256, 11.002], [5.08, 1.998, 7.486], [8.032, 3.813, 14.25], [8.952, 4.161, 22.328], [1.939, -0.268, 20.303], [0.576, 9.91, 18.07], [3.701, 1.575, 23.434], [7.201, 1.576, 23.436], [2.869, 5.835, 14.277], [5.45, 5.524, 23.809], [1.954, 7.759, 17.835], [9.08, 9.453, 20.13], [3.928, 7.293, 16.852], [0.086, 7.246, 16.793], [5.15, 8.416, 18.179], [0.197, 8.298, 22.052], [8.954, 2.719, 23.858], [3.7, 8.297, 22.05], [5.367, 4.4, 20.234], [8.61, 2.817, 16.588], [3.705, 5.576, 21.85], [8.821, 1.65, 20.318], [3.423, 7.621, 19.352], [7.195, 8.296, 22.051], [8.945, 9.41, 22.336], [7.199, 5.577, 21.85], [8.946, 0.276, 23.808], [-0.019, 4.342, 18.036], [9.042, 2.854, 18.605], [5.448, 9.414, 22.339], [7.205, 3.047, 22.042], [1.95, 2.717, 23.852], [0.157, 5.662, 19.61], [1.966, 4.51, 20.132], [1.999, 3.36, 18.027], [2.155, 3.966, 16.071], [0.201, 5.578, 21.849], [5.453, 4.164, 22.327], [5.45, 0.279, 23.815], [0.198, 6.82, 23.439], [8.711, 6.629, 18.995], [3.699, 6.822, 23.438], [0.548, 7.58, 19.32], [8.945, 7.965, 23.863], [5.789, 1.458, 19.448], [0.041, 0.452, 19.813], [9.329, 2.745, 12.042], [7.187, 5.466, 19.686], [0.199, 1.574, 23.432], [1.949, 5.522, 23.805], [3.703, 3.046, 22.04], [1.949, 0.275, 23.806], [0.197, 0.327, 21.849], [5.732, 6.635, 18.95], [7.349, 0.169, 19.72], [7.196, 6.821, 23.44], [3.248, 9.933, 18.055], [3.706, 5.446, 16.046], [1.949, 9.409, 22.334], [9.255, 8.39, 18.083], [3.757, 5.662, 19.603], [5.422, 4.746, 15.543], [9.021, 4.396, 20.205], [10.504, 3.049, 14.373], [8.008, 5.507, 16.353], [3.707, 0.327, 21.851], [1.949, 7.964, 23.861], [3.763, 0.451, 19.784], [10.407, 6.221, 14.014], [7.196, 0.327, 21.852], [0.201, 3.047, 22.038], [5.446, 7.968, 23.868], [1.953, 4.161, 22.327], [8.949, 5.524, 23.807], [5.452, 2.721, 23.853], [8.609, 0.777, 18.188], [5.451, 9.717, 16.433], [1.854, 9.142, 16.162], [10.35, 6.337, 12.224], [1.954, 1.454, 16.719], [5.917, 2.357, 16.8], [-0.046, 8.506, 14.804], [1.112, 0.147, 14.079], [7.135, 4.09, 15.91], [4.165, 6.959, 12.265], [10.115, 4.898, 15.793], [2.089, 5.76, 18.058], [7.625, 0.632, 16.22], [5.623, 2.149, 10.858], [4.07, 4.374, 17.956], [0.553, 2.142, 18.92], [7.18, 9.031, 18.352], [7.132, 3.884, 18.459], [3.451, 2.207, 18.934], [5.322, 9.559, 20.065], [5.38, 2.948, 18.38], [2.097, 2.343, 14.339]]}, "notes_on_the_results": {"known_limit": "Where our DFT code holds a lanthanide's 4f shell in the core, it uses pslibrary's PAW files with an added f projector. That projector was set by agreement with VASP, so a repeat in VASP isn't wholly independent. "}, "run_times": ["melt and quench of 2 cells with the learned potential PET-MAD, 64 runs (166 atoms): 2,433 to 7,972 s each on 4 vCPUs (AMD EPYC, Intel Xeon).", "r²SCAN relaxation in our DFT code, 128 runs (166 atoms): 126 to 1,040 s each on 16 vCPUs (AMD EPYC, Intel Xeon).", "HSE06 single point in our DFT code, 4 runs (166 atoms): 474 to 921 s each on 16 vCPUs (AMD EPYC)."]}